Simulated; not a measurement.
{"step": "ZnCl* + H* → Zn* + HCl*", "face": "Cu(111)", "about": "Part of a network of reactions for the thermal atomic layer deposition of Cu on itself. The slab was cut from the crystal at rev-vdW-DF2's lattice (a = 3.608 Å), and is 6.2 Å thick, with its lowest 50% of atoms held. In rev-vdW-DF2's tests of this slab with Cl, CO and an adatom, a finer k-mesh than the energies' moved an energy of adsorption by up to 0.02 eV (1.4%), a wider cell (where the site was the same) by 0.03 eV (2.2%), and more held layers by 0.04 eV (3.0%), where the percentages are of those energies' mean size.", "method": "Plane-wave PAW DFT in our DFT code. rev-vdW-DF2 made the structures and vibrations, from starts that learned potentials proposed, and r²SCAN+rVV10, optB88-vdW and RPBE are single points on those structures. optB88-vdW is close kin to rev-vdW-DF2, so their agreement shows little, and RPBE has no dispersion, so it binds large fragments too weakly. A star marks what is adsorbed. Each fragment is alone in its cell on a clean face, where a film that grows is crowded and rough. Energies are electronic, with no zero-point energy unless they say so. The slab is Cu64, with its lowest 32 atoms held, in a cell of 0.90 nm² by 22.5 Å, with a dipole correction. Its k-mesh is 2×2 shifted for structures and 4×4 shifted for energies, which are extrapolated from a Gaussian smearing of 0.2 eV. Each energy had a search for lower electronic states. rev-vdW-DF2's also tested for a magnet, and the other methods have spin only where it found one. Wavenumbers are with the slab held still, so by the reduced mass the stretch of a bond to one of its atoms is too low, by up to about half where that atom is much the lighter. Reactants and products are each at their lowest found, and apart, from runs that aren't among those timed here. Atoms count as bonded within 1.22 times the sum of their covalent radii plus 0.1 Å, and hollows of different stacking aren't told apart.", "search": "The learned potential PET-MAD began 18 scans and 40 guesses with the bonds half made, and refined the lowest, which it also tried at 24 other places. Another learned potential climbed from 32 copies of the lowest tops. DFT tried 4 of the lowest paths, and a lower one may exist. Moves between sites and conformers are taken to be faster than the step. One calculator jumped between all these structures, which is the likely cause of any warning on its trajectory's energy.", "known_errors": ["Against 15 barriers of small molecules on Ru, Rh, Ir and NiAl, derived from measurements (three are those of functionals that match molecular beams, one of them RPBE), the mean absolute error was 0.41 eV (46% of the mean size) in rev-vdW-DF2, 0.50 (55%) in r²SCAN+rVV10, 0.35 (39%) in optB88-vdW and 0.16 (18%) in RPBE. On average rev-vdW-DF2 put the 7 from the gas 0.56 eV (77%) too low, the 5 splittings on the surface 0.29 eV (31%) too low and the 3 recombinations 0.28 eV (22%) too high. In rev-vdW-DF2, 29 differences between them of over 0.2 eV (0.87 on average) were 58% off, and 86% had the right sign. So rev-vdW-DF2 missed our pass mark (0.2 eV and 25%, with differences under 50% off and 85% right in sign). RPBE met it. Trends between faces are barely tested. No measured case had a halogen, a precursor or a large ligand, or was on Mo or a silicide.", "In all 26 whole reactions that were checked against tabulated enthalpies (of metal halides, carbonyls and RuO₄), all four methods put the way from the gaseous precursor to the film too far uphill, by a mean 1.6 to 1.9 eV a molecule (47% to 57% of the mean size). Their spread doesn't show this error, and how it's shared among the steps is unknown.", "A random 162 steps were searched again on PET-MAD alone, about three times as hard and from another seed. In rev-vdW-DF2 its top was over 0.1 eV lower (about 14% of a typical barrier) in 24, and that much higher in 11. Only 10 of the lower ones were converged saddles that lead to the products, and those were at most 0.5 eV lower.", "As a test of the program alone, VASP made r²SCAN+rVV10 single points on the same structures for 1099 steps of smaller fragments without spin. Its barriers differed from our DFT code's by a mean 0.004 eV (0.6% of their mean size), and by at most 0.03."], "outcome": "The top is a saddle that was converged on DFT's forces, with a negative curvature along its mode. DFT relaxations from its two sides gave the structures before and after it. Those could stop at 0.05 eV/Å, so either may be a shelf and no true minimum.", "top_above_the_reactants_eV": {"r²SCAN+rVV10": 1.7, "optB88-vdW": 1.46, "RPBE": 1.74}, "reaction_energy_eV": {"rev-vdW-DF2": 1.27, "r²SCAN+rVV10": 1.62, "optB88-vdW": 1.25, "RPBE": 1.36, "range": "0.37 eV, 27% of their mean size (0.37 eV without RPBE)", "signs": "agree"}, "rates": {"about": "By transition-state theory, at kT/h over the highest in free energy of the top and the two sides, with no tunnelling, diffusion or count of equivalent paths. Where two fragments meet, a constant is per site, and is to be multiplied by both coverages. The adsorbate's atoms vibrate harmonically on a rigid slab, with imaginary modes and those under 50 cm⁻¹ raised to that, which understates the entropy of what is loosely bound.", "°C": [200, 300, 400], "forward": {"rev-vdW-DF2_zero_point_change_to_the_top_eV": -0.11, "rev-vdW-DF2_prefactor_over_the_top_at_300_°C_per_s": "2.1e+13", "log10_rate_constant_per_s": {"rev-vdW-DF2": [-1.0, 1.6, 3.4], "r²SCAN+rVV10": [-3.7, -0.6, 1.5], "optB88-vdW": [-1.1, 1.5, 3.3], "RPBE": [-4.1, -1.0, 1.2], "range": [3.1, 2.6, 2.2], "range_without_RPBE": [2.7, 2.2, 1.9]}}, "backward": {"rev-vdW-DF2_zero_point_change_to_the_top_eV": -0.1, "rev-vdW-DF2_prefactor_over_the_top_at_300_°C_per_s": "6.2e+11", "log10_rate_constant_per_s": {"rev-vdW-DF2": [11.0, 11.1, 11.2], "r²SCAN+rVV10": [12.0, 11.9, 11.9], "optB88-vdW": [10.6, 10.8, 11.0], "RPBE": [8.7, 9.3, 9.7], "range": [3.3, 2.6, 2.2], "range_without_RPBE": [1.4, 1.1, 0.9]}}}, "in_rev-vdW-DF2": {"apart": {"ZnCl*": "Zn to 3 Cu", "H*": "H to 3 Cu", "Zn*": "Zn to 3 Cu", "HCl*": "no bond to the slab"}, "along_the_path": {"before": {"eV_against_the_top_on_the_structures_mesh": -1.17, "parting_Zn1–Cl2_Å": 2.33, "forming_Cl2–H3_Å": 4.25, "bonded": "Zn to 3 Cu; Cl to 1 Cu; H to 3 Cu"}, "top": {"eV_against_the_top_on_the_structures_mesh": 0.0, "parting_Zn1–Cl2_Å": 4.42, "forming_Cl2–H3_Å": 1.61, "bonded": "Zn to 3 Cu; Cl to 1 Cu"}, "after": {"eV_against_the_top_on_the_structures_mesh": -0.21, "parting_Zn1–Cl2_Å": 5.14, "forming_Cl2–H3_Å": 1.32, "bonded": "Zn to 3 Cu"}}, "at_the_top": {"bonds_to_the_slab_Å": {"Zn1–Cu(s)": [2.47, 2.48, 2.48], "Cl2–Cu(s)": [2.52]}, "own_bonds_Å": {"Cl2–H3": 1.61}, "bader_charge_e": -0.13, "bader_charges_e": {"Zn1": 0.22, "Cl2": -0.42, "H3": 0.07}, "work_function_eV": {"clean": 5.02, "with_it": 4.92}, "d_band_centre_of_the_bonded_atoms_when_clean_eV": -2.44, "largest_move_of_a_slab_atom_Å": 0.08, "wavenumbers_cm-1": "687i 34 61 62 67 140 174 416 630", "structure_Å": "Zn1 0.00 0.00 1.96; Cl2 1.28 4.19 2.54; H3 1.27 5.17 1.27; Cu(s) -1.30 -0.76 0.00; Cu(s) 1.29 -0.76 0.00; Cu(s) -0.01 1.47 -0.02; Cu(s) 1.28 3.66 0.07"}}, "run_times": ["a search for a fragment's poses with the learned potential PET-MAD (66 atoms): 115 s on 16 vCPUs (AMD EPYC).", "a search for a step's saddles with the learned potential PET-MAD (67 atoms): 1,961 s on 16 vCPUs (AMD EPYC).", "rev-vdW-DF2 search for a saddle and its ends in our DFT code, with the learned potential PET-MAD choosing the steps, 2 runs (67 atoms): 760 to 996 s each on 16 vCPUs (Intel Xeon).", "rev-vdW-DF2 relaxation of a slab in our DFT code (64 atoms): 33 s on 16 vCPUs (AMD EPYC).", "rev-vdW-DF2 single point on a slab in our DFT code, with a search for lower electronic states, 3 runs (64 to 67 atoms): 61 to 1,129 s each on 16 vCPUs (AMD EPYC, Intel Xeon).", "r²SCAN+rVV10 single point on a slab in our DFT code, with a search for lower electronic states, 2 runs (64 to 67 atoms): 156 to 265 s each on 16 vCPUs (AMD EPYC).", "optB88-vdW single point on a slab in our DFT code, with a search for lower electronic states, 2 runs (64 to 67 atoms): 51 to 115 s each on 16 vCPUs (AMD EPYC, Intel Xeon).", "RPBE single point on a slab in our DFT code, with a search for lower electronic states, 2 runs (64 to 67 atoms): 42 to 57 s each on 16 vCPUs (AMD EPYC).", "searches for saddles and their ends with a learned potential, and not DFT (67 atoms): 41 s on one shared H100.", "rev-vdW-DF2 force constants of an adsorbate by finite differences in our DFT code (67 atoms): 385 s on 16 vCPUs (Intel Xeon)."]}